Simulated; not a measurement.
{"formula": "CsCuAm2S4", "space_group": "Cmcm", "property": "plasma frequency and Fermi velocity", "method": {"name": "r²SCAN+rVV10", "program": "The DFT code and BoltzTraP2 26.3.1", "known_error": "In our tests on 28 metals, its plasma frequencies missed the measured ones by 13% in the median and were mostly too high, most of all in the magnets Fe and FeSn, at 1.7 and 2.6 times the measured."}, "notes": ["BoltzTraP2 interpolated the bands from 1776 irreducible k-points. The sums over the Fermi surface are at 300 K, without spin–orbit coupling. The plasma frequency is Drude's, unscreened. All electrons are taken to have one mean free path λ, which isn't calculated. Correlations that make electrons heavier are left out.", "In reality an actinide's 5f bands are much changed by spin–orbit coupling and by correlation, which are left out, so these figures are only a rough guide wherever those bands reach the Fermi level.", "These are the figures of the magnetic order that is given, and can change much with that order.", "The remaining notes are on the crystal's structure and ground state.", "Nearly all the compounds of Am from which the hull is built are copies of like elements' compounds, so a missing competing phase is likelier than usual.", "A partly filled 5f shell has several states in r²SCAN, and a calculation can end in one that is up to 0.1 eV per atom above the lowest, with another gap and another ranking of the magnetic orders. In our tests against measurement, r²SCAN bound trivalent americium too weakly, by about 0.8 eV for each Am atom, and tetravalent by 0.4. So it can make americium divalent where it really isn't.", "The ground state's moments on americium are the spins alone, without the orbital moments that spin–orbit coupling brings. In trivalent americium, the usual kind, the orbital moment cancels the spin, so americium may really have no moment.", "r²SCAN puts the filled 5f levels of americium too high and the empty ones too low, which can close a gap, and then makes its magnetic order unreliable.", "r²SCAN+rVV10 can give a metal moments that are too large, or that the real one lacks, and can choose the wrong order."], "caution": "The crystal's structure or ground state is in some doubt; see the notes after the results.", "structure": {"cell": {"a": 4.044, "b": 14.165, "c": 13.873}, "sites": [["Cs", "4c", 0, 0.1019, 0.25], ["Cu", "4c", 0, 0.8296, 0.25], ["Am", "8f", 0, 0.3661, 0.057], ["S", "4a", 0, 0, 0], ["S", "4c", 0, 0.4124, 0.25], ["S", "8f", 0, 0.2566, 0.6095]], "relaxed_in": "r²SCAN+rVV10", "starting_structure": "a guess, made by putting other elements into another crystal's structure, with its cell estimated from like compounds, by learned potentials and a fit to DFT's volumes"}, "values": {"plasma_frequency_eV": 1.35, "rms_fermi_velocity_1e5_m_per_s": 1.7, "resistivity_times_mean_free_path_1e-16_ohm_m2": 49.4, "lowest_plasma_frequency_eV": 0.88, "highest_plasma_frequency_eV": 1.64, "resistivity_times_mean_free_path_along_best_axis_1e-16_ohm_m2": 36.0, "resistivity_times_mean_free_path_along_worst_axis_1e-16_ohm_m2": 99.5, "spin_polarisation_of_current_percent": 100}, "ground_state": {"method": "r²SCAN+rVV10", "program": "dft", "energy_above_hull_meV_per_atom": 0, "magnetic_order": "ferromagnetic"}, "notes_on_the_results": {"notes": ["The plasma frequency is 1.64 eV along a, 1.42 along c and 0.88 along b, with a root mean square of 1.35.", "The resistivity times λ is 36.0 × 10⁻¹⁶ Ω m² along a, 43.7 along c and 99.5 along b, with a harmonic mean of 49.4.", "The mean plasma frequency is 1.35 eV for the majority spin and 0.00 eV for the minority spin, which add in squares. In these sums the two spins have 0.60 and 0.00 states per eV and atom. With one relaxation time, the current's spin polarisation is 100%, in favour of the majority spin.", "The remaining notes are on the crystal's structure and ground state.", "Spin–orbit coupling takes the ground state's density of states at the Fermi level from 0.61 to 0.80 per eV per atom. So large a change may come from a sharp peak, and is then unreliable."]}, "run_times": {"this_property": ["r²SCAN+rVV10 single point with band energies, 15 runs (16 atoms, 240 k-points, spin-polarised): from 87 s (bands at 258 k-points) to 5.7 min (bands at 296 k-points) on 16 vCPUs, summing to 58 min.", "BoltzTraP2, band interpolation and Boltzmann transport, 5 runs (16 atoms, 13 bands): from 5 s (50 irreducible k-points) to 25 s (1,776 irreducible k-points) on 4 vCPUs (AMD EPYC), summing to 47 s.", "Together these used 15 vCPU-hours."]}}